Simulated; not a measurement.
{"formula": "GaAlP2", "space_group": "R3m", "property": "Seebeck coefficient against doping and temperature", "of": {"carriers": "holes"}, "method": {"name": "Boltzmann equation at a constant relaxation time, on HSE06's bands with spin–orbit coupling, as our own script fitted them to its levels and r²SCAN's", "program": "The DFT code and BoltzTraP2 26.3.1"}, "notes": ["BoltzTraP2 interpolated the bands from 508 k-points that symmetry leaves distinct, and misses further points near the edges by about 1 meV.", "Each mass is that of one parabolic band with as many holes and the same conductivity or Seebeck coefficient.", "The values without an axis are for grains of all orientations side by side.", "While one sign of carrier conducts, the coefficient depends on how the relaxation time changes with energy, and not on its length. The second set of values has scattering in proportion to the density of states, which in doped crystals missed measurements by more, nearly always falling short, and sometimes had the wrong sign.", "The highest power factor is sought among the dopings of 10¹⁷ to 10²¹ per cm³ that give the coefficient the carriers' own sign, and leave the Fermi level within 0.5 eV of the gap.", "Doping only moves the Fermi level in the static crystal's bands, which is crude at 10²¹ per cm³. Phonon drag and polarons are left out, and whether the crystal can be so doped or so heated isn't calculated.", "The remaining notes are on the crystal's structure and ground state.", "The gap in r²SCAN is typically 20 to 30% too narrow, by our tests."], "caution": "Some of these results are doubtful; see the notes after them.", "structure": {"cell": {"a": 3.866, "c": 18.936}, "sites": [["Ga", "3a", 0, 0, 0], ["Al", "3a", 0, 0, 0.4997], ["P", "3a", 0, 0, 0.125], ["P", "3a", 0, 0, 0.6249]], "relaxed_in": "r²SCAN", "starting_structure": "a guess, made by putting other elements into another crystal's structure, and relaxing or resizing it with learned potentials"}, "values": {"net_doping_per_cm3": [1e+18, 1e+19, 1e+20, 1e+21], "seebeck_coefficient_microvolt_per_K": {"300 K": [534, 341, 170, 52], "600 K": [646, 449, 258, 96], "900 K": [703, 504, 309, 131]}, "seebeck_coefficient_with_scattering_by_density_of_states_microvolt_per_K": {"300 K": [428, 242, 107, 34], "600 K": [566, 370, 193, 64], "900 K": [636, 438, 249, 92]}, "seebeck_coefficient_by_axis_microvolt_per_K": {"a": {"300 K": [527, 334, 166, 51], "600 K": [642, 444, 254, 95], "900 K": [699, 501, 306, 130]}, "c": {"300 K": [557, 362, 184, 53], "600 K": [659, 461, 268, 98], "900 K": [711, 512, 316, 134]}}, "conductivity_over_relaxation_time_1e18_per_ohm_m_s": {"300 K": [0.05, 0.5, 5.0, 51], "600 K": [0.05, 0.5, 5.0, 51], "900 K": [0.05, 0.5, 5.0, 49]}, "conductivity_over_relaxation_time_by_axis_1e18_per_ohm_m_s": {"a": {"300 K": [0.057, 0.56, 5.4, 53], "600 K": [0.054, 0.54, 5.4, 53], "900 K": [0.053, 0.53, 5.3, 51]}, "c": {"300 K": [0.036, 0.37, 4.0, 47], "600 K": [0.042, 0.42, 4.3, 47], "900 K": [0.044, 0.44, 4.5, 46]}}, "fermi_level_below_the_valence_band_top_eV": {"300 K": [-0.08, -0.02, 0.06, 0.24], "600 K": [-0.23, -0.11, 0.02, 0.23], "900 K": [-0.41, -0.23, -0.04, 0.21]}, "conductivity_mass_in_electron_masses": {"300 K": [0.56, 0.57, 0.57, 0.55], "600 K": [0.56, 0.56, 0.56, 0.56], "900 K": [0.56, 0.56, 0.56, 0.57]}, "seebeck_mass_in_electron_masses": {"300 K": [1.4, 1.4, 1.6, 1.7], "600 K": [1.6, 1.6, 1.7, 1.7], "900 K": [1.7, 1.7, 1.7, 1.7]}, "highest_power_factor_over_relaxation_time_1e10_W_per_m_K2_s": {"300 K": 17, "600 K": 49, "900 K": 86}, "doping_at_that_power_factor_per_cm3": {"300 K": 3e+20, "600 K": 6e+20, "900 K": 9e+20}, "seebeck_coefficient_at_that_power_factor_microvolt_per_K": {"300 K": 103, "600 K": 131, "900 K": 142}, "gap_of_these_bands_eV": 2.23}, "ground_state": {"method": "r²SCAN", "program": "dft", "energy_above_hull_meV_per_atom": 3, "magnetic_order": "none"}, "notes_on_the_results": {"notes": ["The bands are r²SCAN's, corrected by a fit to HSE06's own levels at 58 k-points. Near the edges the fit misses a point that is left out of it by about 2 meV, on average.", "The bands have a gap of 2.23 eV, against a gap of 1.85 eV in r²SCAN with spin–orbit coupling.", "Within 0.3 eV of their top, the valence bands have maxima at Γ (one valley), at Γ (one valley, 0.02 eV lower) and at Γ (one valley, 0.09 eV lower)."], "on_the_method": {"known_error": "In our only tests with gaps over 1 eV in r²SCAN, on three oxides and TiCoSb, whose gaps reach 2.2 eV, it fell short of all 14 measured coefficients, typically by a third."}}, "run_times": {"this_property": ["r²SCAN+SOC single point with band energies, 4 runs (4 atoms, 108 k-points): from 6 s (bands at 10 k-points) to 10 s (bands at 58 k-points) on 4 vCPUs (AMD EPYC), summing to 31 s.", "r²SCAN+SOC single point with band energies, 2 runs (4 atoms, 108 k-points): 9 s (bands at 251 k-points) and 10 s (bands at 217 k-points) on 16 vCPUs (AMD EPYC).", "Gaussian-process model of a hybrid's correction to the bands, 3 runs: 1 to 2 s each on 4 vCPUs, summing to 5 s.", "HSE06+SOC single point with band energies, 2 runs (4 atoms, 64 k-points, light settings): 29 s (bands at 28 k-points) and 34 s (bands at 20 k-points) on 16 vCPUs (AMD EPYC).", "BoltzTraP2, band interpolation and Boltzmann transport (4 atoms, 16 bands, 508 irreducible k-points): 31 s on 4 vCPUs (AMD EPYC).", "BoltzTraP2, band interpolation and search for valleys (4 atoms, 16 bands, 508 irreducible k-points): 27 s on 4 vCPUs (AMD EPYC).", "Together these used 28 vCPU-minutes."]}}